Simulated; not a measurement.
{"formula": "Ta2NbRh", "space_group": "P4/mmm", "property": "plasma frequency and Fermi velocity", "method": {"name": "r²SCAN", "program": "The DFT code and BoltzTraP2 26.3.1", "known_error": "In our tests on 28 metals, its plasma frequencies missed the measured ones by 13% in the median and were mostly too high, most of all in the magnets Fe and FeSn, at 1.7 and 2.6 times the measured."}, "notes": ["BoltzTraP2 interpolated the bands from 1738 irreducible k-points. The sums over the Fermi surface are at 300 K, without spin–orbit coupling. The plasma frequency is Drude's, unscreened. All electrons are taken to have one mean free path λ, which isn't calculated. Correlations that make electrons heavier are left out."], "values": {"plasma_frequency_eV": 5.13, "rms_fermi_velocity_1e5_m_per_s": 4.48, "resistivity_times_mean_free_path_1e-16_ohm_m2": 9.35, "lowest_plasma_frequency_eV": 4.23, "highest_plasma_frequency_eV": 5.53, "resistivity_times_mean_free_path_along_best_axis_1e-16_ohm_m2": 8.12, "resistivity_times_mean_free_path_along_worst_axis_1e-16_ohm_m2": 13.4}, "structure": {"cell": {"a": 3.252, "c": 6.388}, "sites": [["Ta", "2g", 0, 0, 0.2526], ["Nb", "1c", 0.5, 0.5, 0], ["Rh", "1d", 0.5, 0.5, 0.5]], "relaxed_in": "r²SCAN", "starting_structure": "a calculated one from the Open Quantum Materials Database"}, "ground_state": {"method": "r²SCAN", "program": "dft", "energy_above_hull_meV_per_atom": 67, "magnetic_order": "none"}, "notes_on_the_results": {"notes": ["The plasma frequency is 5.53 eV in the ab plane and 4.23 along c, with a root mean square of 5.13. On their own k-mesh, these sums have 0.85 states per eV and atom at the Fermi level.", "The resistivity times λ is 8.12 × 10⁻¹⁶ Ω m² in the ab plane and 13.4 along c, with a harmonic mean of 9.35.", "The remaining notes are on the crystal's structure and ground state.", "Another structure of this formula, one from OQMD in space group Ama2, lies 66 meV per atom below the crystal."]}, "run_times": {"this_property": ["r²SCAN single point with band energies, 6 runs (4 atoms, 648 k-points): from 7 s (bands at 108 k-points) to 11 s (bands at 320 k-points) on 4 vCPUs (Intel Xeon), summing to 57 s.", "r²SCAN single point with band energies (4 atoms, 648 k-points, bands at 1,738 k-points): 9 s on 16 vCPUs (Intel Xeon).", "BoltzTraP2, band interpolation and Boltzmann transport, 4 runs (4 atoms, 5 bands): from 5 s (108 irreducible k-points) to 22 s (1,738 irreducible k-points) on 4 vCPUs (AMD EPYC), summing to 40 s.", "Together these used 8.9 vCPU-minutes."]}}